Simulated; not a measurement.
{"formula": "Mg3Sb2", "space_group": "P-3m1", "property": "relaxed structure and ground state", "method": {"name": "r²SCAN+D4", "program": "dft", "in_general": "The crystal is relaxed with density functional theory in a plane-wave PAW code, using r²SCAN+D4, with spin. That is r²SCAN, a meta-GGA functional, with the D4 correction for dispersion forces. DFT starts from a learned potential's guess (PET-MAD or PET-OMat) where that lies near the starting structure, and from the starting structure too where the guess goes far. A few collinear magnetic orders are tried wherever a moment survives, and the relaxation keeps the starting symmetry unless such an order lowers it. All this is at 0 K, for perfectly ordered crystals, without zero-point energy, spin–orbit coupling or a Hubbard U. D4 adds an attraction between pairs of atoms, whose strength goes by their elements, their numbers of neighbours and their estimated charges, and a term for triples. For many elements the pairs' strength can change abruptly with the number of neighbours, which put steps of up to 40 meV per atom in the energies of their measured crystals as we scaled the cells. Such steps turned up with Be, Na, Mg, K, Ca, Cr, Mn, Fe, Co, Ni, Rb, Sr, Tc, Ru, Pd, In, Sn, Cs, Ba, Eu, Re, Os, Tl and Pb, though seldom with some of them. Smaller ones, of up to about 7 meV per atom, also turned up with some of the other elements, most often Mo and W."}, "notes": ["The dispersion term of r²SCAN+D4 can change abruptly with an atom's number of neighbours. As we scaled measured crystals' cells, this put steps of up to 29 meV per atom in the energies of some with Mg. We didn't check this crystal or its elements' references for such a step. One could make its cell and energy wrong."], "values": {"volume_Å3_per_atom": 25.87, "density_g_per_cm3": 4.06, "formation_energy_eV_per_atom": -0.511, "band_gap_eV": 0.59, "least_direct_gap_eV": 1.78, "magnetic_order": "none"}, "structure": {"cell": {"a": 4.551, "c": 7.211}, "sites": [["Mg", "1a", 0, 0, 0], ["Mg", "2d", "1/3", "2/3", 0.3665], ["Sb", "2d", "1/3", "2/3", 0.7718]], "relaxed_in": "r²SCAN+D4", "starting_structure": "a measured one from the Crystallography Open Database", "before_relaxation": {"space_group": "P-3m1", "cell": {"a": 4.573, "c": 7.229}, "sites": [["Mg", "1a", 0, 0, 0], ["Mg", "2d", "1/3", "2/3", 0.37], ["Sb", "2d", "1/3", "2/3", 0.765]]}}, "measured": ["Measured at an unlisted temperature: a = 4.573 Å and c = 7.229 Å (Zeitschrift für Physikalische Chemie, Abteilung B: Chemie der Elementarprozesse, Aufbau der Materie 21, 138, 1933; COD 1539534). Cells that old were often given in kX units, and so may be 0.2% too short. The relaxed volume is 1.2% smaller. In the measured cell, the relaxed fractional coordinates put every atom within 0.05 Å of its measured place."], "notes_on_the_results": {"notes": ["Relaxed Mg₃Sb₂: space group P-3m1, 5 atoms in the primitive cell, 25.87 Å³ per atom, 4.06 g/cm³", "Neighbours: Mg1 has 6 Sb at 3.10 Å [octahedron, angles 86 to 94°]. Mg2 has 4 Sb (3 at 2.81 and 1 at 2.92 Å) and 3 Mg at 3.26 Å. Sb has 7 Mg (3 at 2.81, 1 at 2.92 and 3 at 3.10 Å).", "Formation energy: −0.511 eV per atom, from hcp Mg (space group P6_3/mmc) and rhombohedral Sb (space group R-3m).", "Magnetism: no moments survive from a start with parallel spins.", "Band gap (r²SCAN+D4): 0.59 eV, indirect, from Γ to K. The least direct gap is 1.78 eV, at M."]}, "run_times": {"this_calculation": ["r²SCAN+D4 single point, 2 runs (5 atoms): 3 s (320 k-points) and 8 s (100 k-points, spin-polarised) on 4 vCPUs (AMD EPYC).", "r²SCAN+D4 relaxation (5 atoms, 196 k-points, 5 steps): 11 s on 4 vCPUs (AMD EPYC).", "r²SCAN+D4 single point with band energies, 3 runs (5 atoms, 240 k-points): from 3 s (bands at 12 k-points) to 11 s (bands at 118 k-points) on 4 vCPUs, summing to 18 s.", "Together these used 2.7 vCPU-minutes."]}}